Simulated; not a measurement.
{"formula": "Sr3MoN4", "space_group": "C2/c", "property": "elastic stiffness", "method": {"name": "r²SCAN, from the stresses under strains of about 1% with the atoms relaxed, at 0 K", "program": "dft", "known_error": "In our tests of r²SCAN on semiconductors and insulators without moments, the bulk modulus was typically 6% from the measured one (167 crystals), and the shear modulus 4%, mostly too high (57)."}, "notes": ["The constants are the independent ones, in Voigt's notation, with x along a and y in the plane of a and b.", "The first three moduli are a polycrystal's, as Hill's means of Reuss's and Voigt's bounds, and they give the sound speeds and the Debye temperature. The hydrostatic bulk modulus is a single crystal's, in the limit of zero pressure. The minimum conductivity is Cahill's estimate of what vibrations alone would carry in the same solid fully disordered, at high temperature, and isn't the crystal's.", "An elastically stable crystal can still have unstable vibrations.", "The remaining notes are on the crystal's structure and ground state.", "The gap in r²SCAN is typically 20 to 30% too narrow, by our tests."], "structure": {"cell": {"a": 17.855, "b": 10.307, "c": 9.899, "beta": 98}, "sites": [["Sr", "4e", 0, 0.0136, 0.25], ["Sr", "8f", 0.0219, 0.3392, 0.588], ["Sr", "8f", 0.1537, 0.2344, 0.0998], ["Sr", "8f", 0.1773, 0.1279, 0.4542], ["Sr", "8f", 0.1859, 0.4651, 0.7983], ["Mo", "4e", 0, 0.3346, 0.25], ["Mo", "8f", 0.1758, 0.1479, 0.7882], ["N", "8f", 0.0505, 0.2224, 0.3776], ["N", "8f", 0.065, 0.4335, 0.1568], ["N", "8f", 0.0978, 0.2536, 0.8359], ["N", "8f", 0.1396, 0.0023, 0.6921], ["N", "8f", 0.2348, 0.2468, 0.684], ["N", "8f", 0.2396, 0.0947, 0.9432]], "relaxed_in": "r²SCAN", "starting_structure": "a measured one from the Crystallography Open Database"}, "values": {"bulk_modulus_GPa": 74.0, "shear_modulus_GPa": 30.1, "young_modulus_GPa": 79.4, "poisson_ratio": 0.32, "elastically_stable": true, "elastic_constants_GPa": {"C11": 121, "C12": 51.8, "C13": 44.3, "C22": 131, "C23": 44.5, "C33": 134, "C44": 31.8, "C55": 33.0, "C66": 15.4, "C15": 6.2, "C25": -5.7, "C35": -7.8, "C46": 2.3}, "density_g_per_cm3": 4.58, "hydrostatic_bulk_modulus_GPa": 73.8, "bulk_modulus_bounds_GPa": [73.8, 74.1], "shear_modulus_bounds_GPa": [27.8, 32.4], "universal_anisotropy_index": 0.83, "bulk_over_shear_modulus": 2.46, "young_moduli_along_x_y_z_GPa": [91.2, 102, 109], "linear_compressibilities_along_x_y_z_per_TPa": [4.75, 4.25, 4.55], "longitudinal_sound_speed_km_per_s": 4.99, "transverse_sound_speed_km_per_s": 2.56, "mean_sound_speed_km_per_s": 2.87, "debye_temperature_K": 321, "minimum_lattice_thermal_conductivity_W_per_m_K": 0.8}, "ground_state": {"method": "r²SCAN", "program": "dft", "energy_above_hull_meV_per_atom": 0, "magnetic_order": "none"}, "run_times": {"this_property": ["r²SCAN relaxation in a fixed cell for the elastic constants, 2 runs (48 atoms, 24 k-points): 56 s (1 step) and 7.7 min (5 steps) on 4 vCPUs.", "r²SCAN relaxation in a fixed cell for the elastic constants (48 atoms, 24 k-points, 5 steps): 4 s on one H100 GPU.", "r²SCAN relaxation in a fixed cell for the elastic constants, 6 runs (48 atoms, 24 k-points, 5 steps): 35 to 94 s each on 16 vCPUs, summing to 5.7 min.", "Together these used 2.1 vCPU-hours and 4 s of an H100."]}}